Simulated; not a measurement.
{"formula": "Sc3Cu2Ga4", "space_group": "C2/m", "property": "orbital make-up of the electronic states", "method": {"name": "r²SCAN, with Löwdin's projections of the states", "program": "our DFT code", "known_error": "In our tests on 61 crystals, our DFT code and VASP agreed within 0.05 eV on a centre and 1 point on a share nine times in ten, but another choice of orbitals often changes a share by 10 to 60% of itself, and typically moves a centre by 0.1 eV, or by 0.3 for an early metal's d and 0.7 for a metal's p."}, "notes": ["Our DFT code projects the states on free atoms' orbitals, made orthogonal by Löwdin's method, and our own script averages over energy, so counts and shares are approximate.", "A shell's centre is the mean energy of the middle 80% of its filled states, over all its element's atoms, and its marks are the means around their 10% and 90% points. Its count includes its share of the bonds, so a formally empty shell has one too.", "Energies are from the Fermi level, and states are counted down to −12 eV, or −17 for Sc 3d, Ga 4s and Ga 4p. A shell may have gaps between its marks, so its centre is a mean and needn't be a level. Weight in a distant band can pull a mark far out, and the centre too.", "Densities of states are of both spins, and are converged to about 5%, except beside narrow peaks and in dips. Those at the Fermi level are averaged over about 0.1 eV, so beside a steep edge they take in its tail.", "The rest of the states lies in shells that aren't named, such as most elements' outer s, or in no orbital, as between the atoms. Most metals' empty p shells aren't projected on, so their neighbours' counts and shares take in part of that weight.", "The d shell of Sc is wide enough to take in part of the neighbours' states, so its weight in the filled states and at the Fermi level can be too high."], "values": {"filled_shells": {"Sc 3d": {"electrons_per_atom": 1.9, "centre_eV": -2.04, "lower_mark_eV": -5.9, "upper_mark_eV": -0.2}, "Cu 3d": {"electrons_per_atom": 9.7, "centre_eV": -3.47, "lower_mark_eV": -4.0, "upper_mark_eV": -2.7}, "Ga 4s": {"electrons_per_atom": 1.1, "centre_eV": -6.97, "lower_mark_eV": -9.3, "upper_mark_eV": -2.8}, "Ga 4p": {"electrons_per_atom": 2.6, "centre_eV": -2.99, "lower_mark_eV": -7.0, "upper_mark_eV": -0.8}}, "states_at_the_fermi_level_per_eV_per_atom": 0.46, "mean_states_per_eV_per_atom_in_ranges_from_the_fermi_level": {"−1.5 to 0 eV": 0.47, "−0.3 to 0 eV": 0.45, "0 to 0.3 eV": 0.59, "0 to 1.5 eV": 0.48}, "shares_at_the_fermi_level_percent": {"Sc 3d": 62, "Ga 4p": 21, "Cu 3d": 6, "Ga 4s": 2, "the rest": 9}, "states_at_the_fermi_level_per_eV_per_atom_of_its_element": {"Sc 3d": 0.87, "Cu 3d": 0.12, "Ga 4s": 0.021, "Ga 4p": 0.22}}, "structure": {"cell": {"a": 9.827, "b": 4.227, "c": 8.016, "beta": 114.4}, "sites": [["Sc", "2a", 0, 0, 0], ["Sc", "4i", 0.33, 0, 0.3444], ["Cu", "4i", 0.3972, 0, 0.7273], ["Ga", "4i", 0.04, 0, 0.3693], ["Ga", "4i", 0.2666, 0, 0.9234]], "relaxed_in": "r²SCAN", "starting_structure": "a calculated one from the Alexandria database"}, "ground_state": {"method": "r²SCAN", "program": "our DFT code", "energy_above_hull_meV_per_atom": 17, "magnetic_order": "none"}, "notes_on_the_results": {"notes": ["Within 1.5 eV of the Fermi level the density of states, per eV and atom and averaged over about 0.1 eV, is highest (0.66) at +0.25 eV. Within 1.5 eV of the Fermi level it is lowest (0.34) at −0.50 eV."]}, "run_times": {"this_property": ["Our DFT code, r²SCAN single point with density of states (9 atoms, 10×10×10 k-mesh, 18×18×18 k-mesh for the density of states): 83 s on 16 vCPUs (AMD EPYC)."]}}